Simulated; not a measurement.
{"formula": "YInTe2", "space_group": "R-3m", "property": "optical response and colour of a metal", "method": {"name": "r²SCAN+rVV10", "program": "dft", "known_error": "In our tests on 21 metals, its reflectance near 633 nm missed the measured one by 4 percentage points in the median, but by 19 to 28 in copper, TiN and AuAl₂, and in an earlier test by 38 in VN."}, "notes": ["The spectrum is that of independent particles, without local fields or spin–orbit coupling. The free electrons' damping isn't calculated, but taken as 0.1 eV. The transitions between bands are smeared by 0.1 eV, and their lifetimes, which would smooth peaks and dips, are left out.", "A reflectance is a flat surface's at normal incidence, and the colour is that of its mirror reflection in daylight. They and ε are means over polarisations. The film is free-standing and has that mean ε, and the sunlight is AM1.5G. The sphere is far smaller than the wavelength, and a value for a range is a mean over photon energy."], "caution": "Some of these results are doubtful; see the notes after them.", "values": {"unscreened_plasma_energy_of_free_electrons_eV": null, "polarisation_of_plasmon_and_onset": "none, as they are those of the mean ε", "lowest_plasmon_eV": null, "interband_onset_eV": 1.65, "reflectance_percent": {"450 nm": 48, "550 nm": 39, "633 nm": 36, "650 nm": 36}, "permittivity_at_633_nm": {"ε1": 16, "ε2": 2.6}, "interband_ε2": {"0.5 eV": 0.0, "0.75 eV": 0.0, "1 eV": 0.0, "1.25 eV": 0.07, "1.5 eV": 0.26, "2 eV": 2.7, "3 eV": 22, "5 eV": 12}, "colour_CIELAB": {"L*": 69, "a*": 1, "b*": -9, "C*": 9}, "sunlight_absorbed_by_an_opaque_piece_percent": 64, "daylight_through_a_10_nm_film_percent": 43, "width_of_hyperbolic_range_eV": 0.0, "absorption_of_a_small_sphere_in_water_um2_per_um3": {"400 to 700 nm": 3.9, "700 to 1350 nm": 0.17}, "mean_interband_ε2_from_800_to_2500_nm": 0.06}, "structure": {"cell": {"a": 4.377, "c": 24.05}, "sites": [["Y", "3a", 0, 0, 0], ["In", "3b", 0, 0, 0.5], ["Te", "6c", 0, 0, 0.2595]], "relaxed_in": "r²SCAN+rVV10", "starting_structure": "a calculated one, made by putting other elements into a structure from the Materials Project or the Crystallography Open Database and relaxing it with the learned potential PET-OMat"}, "ground_state": {"method": "r²SCAN+rVV10", "program": "dft", "energy_above_hull_meV_per_atom": 19, "magnetic_order": "none"}, "notes_on_the_results": {"notes": ["In this method it is a semimetal, whose few free carriers depend on how the Fermi level is smeared. Their plasma energy comes out about 0.2 eV, which is too rough to count as a value, and the plasmon gets none either.", "Up to 8 eV, the mean ε₂ of the transitions between bands has local peaks of 23 at 3.0 eV, 19 at 3.9 eV and 3.5 at 7.2 eV. It first reaches 1 at 1.65 eV.", "At 633 nm, depending on the polarisation, it reflects 35% across c and 39% along c, a contrast of 4 points.", "The absorption of a small sphere of it in water has no strong, clear peak between 0.5 and 5 eV, but rises to 44 μm² per μm³ by 5 eV. The sphere's plasmon needs ε₁ near −3.5 and a small ε₂.", "From 4.01 eV to 4.34 eV, ε₁ is negative for one polarisation and positive for another, and that is the widest of several such stretches. But to count as hyperbolic it has to be larger in size than ε₂ in both, and no such range is 0.05 eV wide. Within that stretch it comes nearest at 4.07 eV, where ε is 0.90 + 14i across c and −1.8 + 24i along c.", "The remaining notes are on the crystal's structure and ground state.", "The ground state's bands, in r²SCAN+rVV10, touch or overlap only slightly, and that functional can close a real gap."]}, "run_times": {"this_property": ["r²SCAN+rVV10 single point with independent-particle optics (4 atoms, 256 k-points, 70 bands, k·p interpolation between the k-points): 37 s on 4 vCPUs (AMD EPYC)."]}}